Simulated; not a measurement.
{"formula": "BaCaSb", "space_group": "P4/nmm", "property": "relaxed structure and formation energy", "method": {"name": "r²SCAN+rVV10", "program": "dft", "known_error": "On compounds with a large volume per atom in our tests, it missed measured formation enthalpies by 0.06 eV per atom and volumes by 1.7% on average. Its competing phases and elements may have used any of our builds. Put on one zero, their energies agreed within 0.13 meV per atom in nine of ten, but about one magnetic run in fifty ended in another state."}, "notes": ["A learned potential took the relaxation's first steps, and DFT finished it. No distortion of lower symmetry was looked for, except any that an order of spins or orbitals brings, so the crystal may be unstable against one.", "The values with spin–orbit coupling rest on a further run, with no atom moved and the spins started along c. All the others leave it out.", "The hull is built from a list of measured and predicted phases of these elements, in the same method. Most of those were relaxed by a learned potential and then loosely by DFT, which in a few left the potential's cell as it was.", "The states at the Fermi level are averaged over about 0.1 eV.", "The formation energy is relative to bcc Ba, fcc Ca and rhombohedral Sb."], "caution": "Some of these results are doubtful; see the notes after them.", "values": {"formation_energy_eV_per_atom": -1.085, "energy_above_hull_meV_per_atom": 71, "cohesive_energy_eV_per_atom": 3.5, "band_gap_eV": 0.0, "states_at_fermi_level_per_eV_per_atom": 0.36, "unenhanced_sommerfeld_coefficient_mJ_per_K2_per_mol_of_atoms": 0.85, "density_g_per_cm3": 4.49, "volume_Å3_per_atom": 36.89, "magnetic_order": "ferromagnetic", "kind_of_order_is_decided_in_this_method": false, "net_moment_μB_per_formula_unit": 0.98, "formation_energy_with_spin_orbit_eV_per_atom": -1.086, "band_gap_with_spin_orbit_eV": 0.0, "states_at_fermi_level_with_spin_orbit_per_eV_per_atom": 0.36, "dimensions_of_bonding": 3, "is_polar": false, "nearest_neighbours_Å": {"Ca–Sb": 3.29, "Ba–Sb": 3.64}, "neighbours": {"Ba": "5 Sb (4 at 3.64 and 1 at 3.68 Å), 4 Ca at 4.07 Å and 4 Ba at 4.36 Å", "Ca": "4 Sb at 3.29 Å, 4 Ca at 3.49 Å and 4 Ba at 4.07 Å", "Sb": "4 Ca at 3.29 Å and 5 Ba (4 at 3.64 and 1 at 3.68 Å)"}, "lowest_mixture_of_other_formulas": [{"formula": "BaCa3Sb2", "space_group": "P4/nmm", "share_of_atoms": 0.571, "formation_energy_eV_per_atom": -1.102, "structure_is_from": "our own calculations"}, {"formula": "Ba5Sb3", "space_group": "P6_3/mcm", "share_of_atoms": 0.381, "formation_energy_eV_per_atom": -1.262, "structure_is_from": "the Materials Project"}, {"formula": "Ca", "share_of_atoms": 0.048}], "energy_above_that_mixture_meV_per_atom": 26}, "structure": {"origin_choice": 2, "cell": {"a": 4.931, "c": 9.103}, "sites": [["Ba", "2c", 0.25, 0.25, 0.356], ["Ca", "2a", 0.75, 0.25, 0], ["Sb", "2c", 0.25, 0.25, 0.76]], "relaxed_in": "r²SCAN+rVV10", "before_relaxation": {"source": "a calculated one from the Alexandria database", "space_group": "P4/nmm", "origin_choice": 2, "cell": {"a": 4.997, "c": 9.111}, "sites": [["Ba", "2c", 0.25, 0.25, 0.3575], ["Ca", "2a", 0.75, 0.25, 0], ["Sb", "2c", 0.25, 0.25, 0.7651]]}}, "notes_on_the_results": {"notes": ["The crystal lies 71 meV per atom above another structure of this formula, one from our own calculations in space group I4/mmm. That structure has a formation energy of −1.156 eV per atom and 37.2 Å³ per atom, and is listed with 6 atoms in its primitive cell. On its own mesh of k-points, that structure's gap is zero in r²SCAN+rVV10.", "The relaxed crystal is itself among the listed phases, one from Alexandria.", "The magnetic order is undecided, since the lowest states are too close to rank with confidence. DFT often gives a metal weak moments that the real one lacks, so this one's may not be real."]}, "run_times": {"relaxation_and_ground_state": ["The learned potential PET-MAD, first guess at the structure, which DFT may not use (6 atoms): 11 s on 4 vCPUs (AMD EPYC).", "r²SCAN+rVV10 single point, 10 runs: from 6 s (6 atoms, 150 k-points, light settings) to 35 s (12 atoms, 72 k-points, spin-polarised, light settings) on 4 vCPUs (Intel Xeon), summing to 2.4 min.", "r²SCAN+rVV10 single point, 6 runs (12 atoms, 72 k-points, spin-polarised, light settings): 5 to 26 s each on 16 vCPUs (Intel Xeon), summing to 81 s.", "r²SCAN+rVV10 relaxation, 4 runs (spin-polarised): from 12 s (6 atoms, 392 k-points, 6 steps) to 56 s (6 atoms, 192 k-points, 6 steps) on 16 vCPUs (Intel Xeon), summing to 2.0 min.", "r²SCAN+rVV10 single point with band energies, 2 runs (6 atoms, 392 k-points, spin-polarised): 14 s (bands at 13 k-points) and 28 s (bands at 123 k-points) on 16 vCPUs (Intel Xeon).", "r²SCAN+rVV10 single point with density of states (6 atoms, 108 k-points, 864-point k-mesh for the density of states, spin-polarised): 17 s on 16 vCPUs (Intel Xeon).", "r²SCAN+rVV10+SOC single point with density of states (6 atoms, 108 k-points, 864-point k-mesh for the density of states): 20 s on 16 vCPUs (Intel Xeon).", "Together these used 85 vCPU-minutes."]}}